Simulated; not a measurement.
{"formula": "Co2(OH)3Cl", "space_group": "C2/m", "property": "infrared spectrum", "method": {"name": "r²SCAN+U (U = 2.3 eV on Co), from the harmonic vibrations at Γ and the Born charges, with those charges from Berry phases, and with the electronic permittivity in HSE06", "program": "dft", "known_error": "In our tests of r²SCAN on 200 measured infrared and Raman lines of 41 crystals, half of the frequencies were within 1.6% and nine in ten within 7%, soft ones worst, but no intensity was compared with a measurement; none of those tests was on a magnet."}, "notes": ["In our tests HSE06's electronic permittivity was 5% below the measured one in MnO, and 7 to 25% below PBEsol+U's in four oxides.", "By symmetry, the optical modes are 12Ag + 9Bg, seen in Raman spectra alone; and 13Au + 17Bu, seen in infrared spectra alone.", "Only a few kinds of bond are examined in naming a mode's motion, so it may also stretch others.", "The lines are at their harmonic, transverse frequencies. Stability away from Γ wasn't calculated. Intensities are areas, averaged over directions and for a mole of the formula as it's written. A relative one has the largest as 100, and is null where symmetry forbids the line. Brackets give the direction of the field that is absorbed. Only the main shares of the kinetic energy are given.", "Harmonic stretches of bonds to H lie several per cent above the real ones.", "The remaining notes are on the crystal's structure and ground state.", "In our tests on oxides, the gap in r²SCAN with a U missed measured ones by 0.5 eV on average, and was about as often too wide as too narrow.", "r²SCAN+U can choose the wrong magnetic order, or give one to a crystal that really has none.", "With a U, an order of the d orbitals can distort a crystal far more than it really does."], "caution": "The crystal's structure or ground state is in some doubt; see the notes after the results.", "structure": {"cell": {"a": 10.385, "b": 6.887, "c": 6.219, "beta": 118.01}, "sites": [["Co", "2a", 0, 0, 0], ["Co", "2c", 0, 0, 0.5], ["Co", "4e", 0.25, 0.25, 0], ["O", "4i", 0.2322, 0, 0.1624], ["O", "8j", 0.0329, 0.1964, 0.7708], ["H", "4i", 0.2732, 0, 0.3376], ["H", "8j", 0.0341, 0.3042, 0.2716], ["Cl", "4i", 0.2827, 0, 0.7149]], "relaxed_in": "r²SCAN+U (U = 2.3 eV on Co)", "starting_structure": "a calculated one from the Materials Cloud three-dimensional crystals database, as copied in the data set Massive Atomic Diversity"}, "values": {"infrared_active_lines": 30, "strongest_line_cm-1": 3721, "its_intensity_km_per_mol": 793, "total_intensity_km_per_mol": 3933, "highest_polar_longitudinal_frequency_cm-1": 3739, "lines": [{"frequency_cm-1": 94, "symmetry": "Bu (⊥ b)", "relative_intensity": 0, "raman_active": false, "kinetic_energy": "Co 78%"}, {"frequency_cm-1": 99, "symmetry": "Au (∥ b)", "relative_intensity": 0, "raman_active": false, "kinetic_energy": "Co 80%"}, {"frequency_cm-1": 109, "symmetry": "Au (∥ b)", "relative_intensity": 0, "raman_active": false, "kinetic_energy": "Co 79%, O 16%"}, {"frequency_cm-1": 126, "symmetry": "Bg", "relative_intensity": null, "raman_active": true, "kinetic_energy": "Cl 91%"}, {"frequency_cm-1": 133, "symmetry": "Ag", "relative_intensity": null, "raman_active": true, "kinetic_energy": "Cl 95%"}, {"frequency_cm-1": 138, "symmetry": "Au (∥ b)", "relative_intensity": 2, "raman_active": false, "kinetic_energy": "Co 65%, Cl 28%"}, {"frequency_cm-1": 141, "symmetry": "Bu (⊥ b)", "relative_intensity": 2, "raman_active": false, "kinetic_energy": "Co 71%, Cl 24%"}, {"frequency_cm-1": 165, "symmetry": "Ag", "relative_intensity": null, "raman_active": true, "kinetic_energy": "Cl 94%"}, {"frequency_cm-1": 170, "symmetry": "Bu (⊥ b)", "relative_intensity": 1, "raman_active": false, "kinetic_energy": "Co 54%, Cl 35%"}, {"frequency_cm-1": 174, "symmetry": "Au (∥ b)", "relative_intensity": 4, "raman_active": false, "kinetic_energy": "Co 53%, Cl 43%"}, {"frequency_cm-1": 175, "symmetry": "Bu (⊥ b)", "relative_intensity": 2, "raman_active": false, "kinetic_energy": "Co 54%, Cl 39%"}, {"frequency_cm-1": 188, "symmetry": "Bu (⊥ b)", "relative_intensity": 20, "raman_active": false, "kinetic_energy": "Co 49%, Cl 49%"}, {"frequency_cm-1": 201, "symmetry": "Bu (⊥ b)", "relative_intensity": 0, "raman_active": false, "kinetic_energy": "Co 78%, O 19%"}, {"frequency_cm-1": 202, "symmetry": "Au (∥ b)", "relative_intensity": 0, "raman_active": false, "kinetic_energy": "Co 80%, O 18%"}, {"frequency_cm-1": 237, "symmetry": "Bg", "relative_intensity": null, "raman_active": true, "kinetic_energy": "O 90%", "motion": "shifts OH groups"}, {"frequency_cm-1": 257, "symmetry": "Bg", "relative_intensity": null, "raman_active": true, "kinetic_energy": "O 90%", "motion": "shifts OH groups"}, {"frequency_cm-1": 258, "symmetry": "Ag", "relative_intensity": null, "raman_active": true, "kinetic_energy": "O 94%", "motion": "shifts OH groups"}, {"frequency_cm-1": 303, "symmetry": "Bu (⊥ b)", "relative_intensity": 2, "raman_active": false, "kinetic_energy": "Co 92%"}, {"frequency_cm-1": 325, "symmetry": "Bu (⊥ b)", "relative_intensity": 15, "raman_active": false, "kinetic_energy": "O 74%, Co 21%", "motion": "shifts OH groups"}, {"frequency_cm-1": 330, "symmetry": "Au (∥ b)", "relative_intensity": 13, "raman_active": false, "kinetic_energy": "O 73%, Co 20%", "motion": "shifts OH groups"}, {"frequency_cm-1": 339, "symmetry": "Bg", "relative_intensity": null, "raman_active": true, "kinetic_energy": "O 92%", "motion": "shifts OH groups"}, {"frequency_cm-1": 339, "symmetry": "Ag", "relative_intensity": null, "raman_active": true, "kinetic_energy": "O 92%", "motion": "shifts OH groups"}, {"frequency_cm-1": 351, "symmetry": "Bu (⊥ b)", "relative_intensity": 31, "raman_active": false, "kinetic_energy": "O 64%, Co 33%", "motion": "shifts OH groups"}, {"frequency_cm-1": 372, "symmetry": "Au (∥ b)", "relative_intensity": 0, "raman_active": false, "kinetic_energy": "O 71%, Co 20%", "motion": "shifts OH groups"}, {"frequency_cm-1": 403, "symmetry": "Ag", "relative_intensity": null, "raman_active": true, "kinetic_energy": "O 91%", "motion": "shifts OH groups"}, {"frequency_cm-1": 418, "symmetry": "Bu (⊥ b)", "relative_intensity": 21, "raman_active": false, "kinetic_energy": "O 74%, Co 18%", "motion": "shifts OH groups"}, {"frequency_cm-1": 427, "symmetry": "Au (∥ b)", "relative_intensity": 24, "raman_active": false, "kinetic_energy": "O 71%, Co 22%", "motion": "shifts OH groups"}, {"frequency_cm-1": 434, "symmetry": "Ag", "relative_intensity": null, "raman_active": true, "kinetic_energy": "O 91%", "motion": "shifts OH groups"}, {"frequency_cm-1": 439, "symmetry": "Bg", "relative_intensity": null, "raman_active": true, "kinetic_energy": "O 92%", "motion": "shifts OH groups"}, {"frequency_cm-1": 454, "symmetry": "Bu (⊥ b)", "relative_intensity": 1, "raman_active": false, "kinetic_energy": "O 70%, Co 24%", "motion": "shifts OH groups"}, {"frequency_cm-1": 458, "symmetry": "Au (∥ b)", "relative_intensity": 0, "raman_active": false, "kinetic_energy": "O 73%, Co 21%", "motion": "shifts OH groups"}, {"frequency_cm-1": 463, "symmetry": "Ag", "relative_intensity": null, "raman_active": true, "kinetic_energy": "O 93%", "motion": "shifts OH groups"}, {"frequency_cm-1": 465, "symmetry": "Bu (⊥ b)", "relative_intensity": 0, "raman_active": false, "kinetic_energy": "O 83%", "motion": "shifts OH groups"}, {"frequency_cm-1": 669, "symmetry": "Ag", "relative_intensity": null, "raman_active": true, "kinetic_energy": "H 95%", "motion": "turns OH groups"}, {"frequency_cm-1": 681, "symmetry": "Bg", "relative_intensity": null, "raman_active": true, "kinetic_energy": "H 95%", "motion": "turns OH groups"}, {"frequency_cm-1": 714, "symmetry": "Bu (⊥ b)", "relative_intensity": 13, "raman_active": false, "kinetic_energy": "H 93%", "motion": "turns OH groups"}, {"frequency_cm-1": 730, "symmetry": "Au (∥ b)", "relative_intensity": 7, "raman_active": false, "kinetic_energy": "H 91%", "motion": "turns OH groups"}, {"frequency_cm-1": 742, "symmetry": "Bu (⊥ b)", "relative_intensity": 50, "raman_active": false, "kinetic_energy": "H 95%", "motion": "turns OH groups"}, {"frequency_cm-1": 769, "symmetry": "Bg", "relative_intensity": null, "raman_active": true, "kinetic_energy": "H 90%", "motion": "turns OH groups"}, {"frequency_cm-1": 817, "symmetry": "Au (∥ b)", "relative_intensity": 0, "raman_active": false, "kinetic_energy": "H 87%", "motion": "turns OH groups"}, {"frequency_cm-1": 824, "symmetry": "Ag", "relative_intensity": null, "raman_active": true, "kinetic_energy": "H 95%", "motion": "turns OH groups"}, {"frequency_cm-1": 850, "symmetry": "Bg", "relative_intensity": null, "raman_active": true, "kinetic_energy": "H 93%", "motion": "turns OH groups"}, {"frequency_cm-1": 858, "symmetry": "Ag", "relative_intensity": null, "raman_active": true, "kinetic_energy": "H 92%", "motion": "turns OH groups"}, {"frequency_cm-1": 861, "symmetry": "Bu (⊥ b)", "relative_intensity": 22, "raman_active": false, "kinetic_energy": "H 91%", "motion": "turns OH groups"}, {"frequency_cm-1": 862, "symmetry": "Au (∥ b)", "relative_intensity": 21, "raman_active": false, "kinetic_energy": "H 90%", "motion": "turns OH groups"}, {"frequency_cm-1": 3702, "symmetry": "Bg", "relative_intensity": null, "raman_active": true, "kinetic_energy": "H 94%", "motion": "stretches O–H"}, {"frequency_cm-1": 3704, "symmetry": "Au (∥ b)", "relative_intensity": 73, "raman_active": false, "kinetic_energy": "H 94%", "motion": "stretches O–H"}, {"frequency_cm-1": 3705, "symmetry": "Ag", "relative_intensity": null, "raman_active": true, "kinetic_energy": "H 94%", "motion": "stretches O–H"}, {"frequency_cm-1": 3706, "symmetry": "Bu (⊥ b)", "relative_intensity": 72, "raman_active": false, "kinetic_energy": "H 94%", "motion": "stretches O–H"}, {"frequency_cm-1": 3721, "symmetry": "Ag", "relative_intensity": null, "raman_active": true, "kinetic_energy": "H 94%", "motion": "stretches O–H"}, {"frequency_cm-1": 3721, "symmetry": "Bu (⊥ b)", "relative_intensity": 100, "raman_active": false, "kinetic_energy": "H 94%", "motion": "stretches O–H"}]}, "ground_state": {"method": "r²SCAN+U", "program": "dft", "energy_above_hull_meV_per_atom": 0, "magnetic_order": "ferrimagnetic", "kind_of_order_is_decided_in_this_method": false}, "notes_on_the_results": {"notes": ["The Born charges, as means over directions and each element's atoms, are 2.05 for Co, −1.42 for O, 0.45 for H and −1.17 for Cl. A line's dipole needn't follow from the mean Born charges, since their principal values run from 1.67 to 2.68 for Co and from 0.26 to 0.80 for H.", "The remaining notes are on the crystal's structure and ground state.", "The crystal's structure is within 0.1 Å of space group R-3m.", "The crystal's relaxation began in space group R-3m with 18 atoms in the primitive cell, and didn't keep that symmetry.", "The magnetic order is undecided, since the lowest states are too close to rank with confidence."]}, "run_times": {"this_property": ["r²SCAN+U finite-difference Γ-point phonons with their ground state (18 atoms, 48 k-points, spin-polarised): 4.3 min on 16 vCPUs (AMD EPYC).", "r²SCAN+U single point with Berry-phase polarisation, 9 runs (18 atoms, 4×4×4 k-mesh, spin-polarised): 32 to 50 s each on 4 vCPUs (Intel Xeon), summing to 6.6 min.", "r²SCAN+U single point with Berry-phase polarisation, 23 runs (18 atoms, 4×4×4 k-mesh, spin-polarised): 12 to 24 s each on 16 vCPUs, summing to 6.5 min.", "HSE06 single point (18 atoms, 16 k-points, spin-polarised): 75 s on 16 vCPUs (Intel Xeon).", "HSE06 DFPT permittivity and Born charges with their ground state (18 atoms, 16 k-points, further k-points of its own for the field's response, spin-polarised): 4.0 min on 16 vCPUs (AMD EPYC).", "Together these used 4.7 vCPU-hours."]}}